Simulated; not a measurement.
{"formula": "LaYIr2P2O2", "space_group": "P4mm", "property": "Bader charges", "method": {"name": "r²SCAN, with Bader's analysis of the density", "program": "our DFT code", "known_error": "In our tests on over 100 crystals, our DFT code's and VASP's mean charges of an element differed by 0.01 e in the median, and by about 0.3 e at most, in perchlorates, where our DFT code's match a calculation with all the electrons."}, "notes": ["A Bader charge is not an oxidation state: in a salt it's usually smaller, and in an alloy it also counts how the atoms share the space.", "Our own script averages the atoms' charges, and gives any maximum of the density on a bond between two like atoms of a non-metal or metalloid to those atoms.", "Electrons between the atoms, as in an electride, count as an atom's unless the density has a maximum there.", "The values leave out spin–orbit coupling."], "values": {"mean_charges_e": {"La": 1.99, "Y": 2.14, "Ir": -0.42, "P": -0.26, "O": -1.38}, "mean_basin_volumes_Å3": {"La": 18.8, "Y": 13.4, "Ir": 18.8, "P": 18.0, "O": 13.0}}, "structure": {"cell": {"a": 3.967, "c": 8.372}, "sites": [["La", "1a", 0, 0, 0], ["Y", "1b", 0.5, 0.5, 0.2793], ["Ir", "2c", 0.5, 0, 0.6326], ["P", "1a", 0, 0, 0.4801], ["P", "1b", 0.5, 0.5, 0.7868], ["O", "2c", 0.5, 0, 0.1528]], "relaxed_in": "r²SCAN", "starting_structure": "a calculated one from the Open Quantum Materials Database"}, "ground_state": {"method": "r²SCAN", "program": "our DFT code", "energy_above_hull_meV_per_atom": 30, "magnetic_order": "none"}, "run_times": {"this_property": ["Our DFT code, r²SCAN single point with Bader charges (8 atoms, 648 k-points): 29 s on 4 vCPUs (AMD EPYC)."]}}